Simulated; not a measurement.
{"formula": "BiF3", "space_group": "P-3c1", "property": "effective masses", "method": {"name": "r²SCAN without spin–orbit coupling or phonons, as the bare bands' conductivity masses, averaged over each edge's carriers at 300 K", "program": "The DFT code and BoltzTraP2 26.3.1"}, "notes": ["A carrier's mass is the harmonic mean over directions.", "The distance to the next band is the least at one k-point, among the states within 0.1 eV of the edge.", "Spin–orbit coupling on its heavy atoms can change the masses markedly.", "Coordinates of k are in the reciprocal axes of the conventional cell.", "The remaining notes are on the crystal's structure and ground state.", "Without spin–orbit coupling, the gap in r²SCAN of a compound of Pb, Bi or Po can be far wider than the real one, as it is in PbTe and Bi₂Te₃.", "With spin–orbit coupling a gap in r²SCAN is usually too narrow, so it needn't be nearer the real one than the gap without."], "caution": "Some of these results are doubtful; see the notes after them.", "structure": {"cell": {"a": 7.042, "c": 7.173}, "sites": [["Bi", "6f", 0.3456, 0, 0.25], ["F", "2a", 0, 0, 0.25], ["F", "4d", "1/3", "2/3", 0.1811], ["F", "12g", 0.0644, 0.3749, 0.9203]], "relaxed_in": "r²SCAN", "starting_structure": "a calculated one from the Materials Cloud three-dimensional crystals database, as copied in the data set Massive Atomic Diversity"}, "values": {"electron_mass_mₑ": 2.3, "electron_masses_by_direction_mₑ": {"in the ab plane": 1.8, "along c": 5.4}, "electron_density_of_states_mass_mₑ": 6.1, "effective_density_of_conduction_states_at_300_K_per_cm3": 3.8e+20, "conduction_bottom_at": "near k = (0.33, 0.33, 0.2)", "distance_to_the_next_conduction_band_eV": 0.0, "hole_mass_mₑ": 4.9, "hole_masses_by_direction_mₑ": {"in the ab plane": 6.8, "along c": 3.1}, "hole_density_of_states_mass_mₑ": 13, "effective_density_of_valence_states_at_300_K_per_cm3": 1.1e+21, "valence_top_at": "near k = (0.48, 0, 0.43)", "distance_to_the_next_valence_band_eV": 0.0}, "ground_state": {"method": "r²SCAN", "program": "dft", "energy_above_hull_meV_per_atom": 11, "magnetic_order": "none"}, "notes_on_the_results": {"notes": ["With spin–orbit coupling the conduction bottom is at Γ, so the electrons' masses may differ from these.", "The remaining notes are on the crystal's structure and ground state.", "The crystal lies 11 meV per atom above another structure of this formula, in space group Pnma."], "on_the_method": {"known_error": "We have no test on bands as narrow as its holes', whose masses depend strongly on the functional, and whose real carriers often hop as small polarons."}}, "run_times": {"this_property": ["r²SCAN single point with band energies, 6 runs (24 atoms, 48 k-points): from 7 s (bands at 27 k-points) to 27 s (bands at 320 k-points) on 16 vCPUs (AMD EPYC), summing to 1.9 min.", "r²SCAN single point with band energies (24 atoms, 48 k-points, bands at 1 k-point): 17 s on 4 vCPUs (Intel Xeon).", "BoltzTraP2, band interpolation and Boltzmann transport (24 atoms, 12 bands, 546 irreducible k-points): 21 s on 4 vCPUs (AMD EPYC).", "Together these used 33 vCPU-minutes."]}}